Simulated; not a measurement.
{"formula": "CoRhSn4", "space_group": "C2/c", "property": "relaxed structure and formation energy", "method": {"name": "r²SCAN", "program": "dft", "known_error": "On magnetic metals in our tests, it missed measured formation enthalpies by 0.08 eV per atom and volumes by 2% on average. Its competing phases and elements may have used any of our builds. Put on one zero, their energies agreed within 0.13 meV per atom in nine of ten, but about one magnetic run in fifty ended in another state."}, "notes": ["A learned potential took the relaxation's first steps, and DFT finished it. No distortion of lower symmetry was looked for, except any that an order of spins or orbitals brings, so the crystal may be unstable against one.", "The values with spin–orbit coupling rest on a further run, with no atom moved and the spins started along c. All the others leave it out.", "The hull is built from a list of measured and predicted phases of these elements, in the same method. Most of those were relaxed by a learned potential and then loosely by DFT, which in a few left the potential's cell as it was.", "In our tests the cohesive energies of 22 transition metals missed by 0.4 eV per atom on average, and a compound carries its elements' errors in proportion.", "The states at the Fermi level are averaged over about 0.1 eV.", "A label such as Sn1 counts that element's sites, in the structure's order.", "The formation energy is relative to ferromagnetic fcc Co (lower in r²SCAN than its usual form), fcc Rh and grey Sn.", "Our list of phases has no other structure of this formula, so none was compared.", "r²SCAN puts the magnetic metals Cr, Fe and Co too low in energy beside many of their compounds, so one that has been made can seem unstable, most of all where that element is among its competing phases. In our tests, the formation energies of CoSb, Co₂P, Zr₂Co, HfCo₂, FeGe, FeSi and Cr₃Si lay about 0.1 to 0.2 eV per atom above measured ones, but those of Pt's alloys with Cr or Fe (CrPt₃, FePt, FePt₃ and Fe₃Pt) lay about as far below. r²SCAN puts grey tin, the reference for Sn, about 0.1 eV per atom too far below white tin, the metal (against the real difference in Mehl et al., arXiv:2010.07168). So a metal's formation energy can be about 0.1 eV too high for each Sn atom, as our fit to measured intermetallics also finds, with a wide scatter. That changes its energy above the hull only where elemental Sn is a competing phase."], "caution": "Some of these results are doubtful; see the notes after them.", "values": {"formation_energy_eV_per_atom": -0.067, "energy_above_hull_meV_per_atom": 137, "cohesive_energy_eV_per_atom": 3.94, "band_gap_eV": 0.0, "states_at_fermi_level_per_eV_per_atom": 0.29, "unenhanced_sommerfeld_coefficient_mJ_per_K2_per_mol_of_atoms": 0.69, "density_g_per_cm3": 8.29, "volume_Å3_per_atom": 21.25, "magnetic_order": "antiferromagnetic", "kind_of_order_is_decided_in_this_method": true, "net_moment_μB_per_formula_unit": 0.0, "formation_energy_with_spin_orbit_eV_per_atom": -0.064, "band_gap_with_spin_orbit_eV": 0.0, "states_at_fermi_level_with_spin_orbit_per_eV_per_atom": 0.3, "dimensions_of_bonding": 3, "is_polar": false, "nearest_neighbours_Å": {"Co–Sn": 2.53, "Rh–Sn": 2.64}, "neighbours": {"Co": "6 Sn (2 at 2.53 and 4 at 2.56 Å) [octahedron, angles 77 to 100°]", "Rh": "8 Sn (6 at 2.64 to 2.78 and 2 at 3.30 Å) and 2 Rh at 3.02 Å", "Sn1": "2 Co at 2.53 and 2.56 Å, 2 Rh at 2.64 and 3.30 Å and 2 Sn at 3.18 and 3.32 Å", "Sn2": "1 Co at 2.56 Å, 2 Rh at 2.65 and 2.78 Å and 8 Sn at 2.92 to 3.53 Å"}, "shortest_distances_of_other_pairs_Å": {"Co–Co": 3.36}, "lowest_mixture_of_other_formulas": [{"formula": "RhSn2", "space_group": "Fm-3m", "share_of_atoms": 0.5, "formation_energy_eV_per_atom": -0.407, "structure_is_by_analogy": true}, {"formula": "Sn", "share_of_atoms": 0.333}, {"formula": "Co", "share_of_atoms": 0.167}], "energy_above_that_mixture_meV_per_atom": 137}, "structure": {"cell": {"a": 8.396, "b": 14.299, "c": 5.77, "beta": 132.58}, "sites": [["Co", "4e", 0, 0.2039, 0.25], ["Rh", "4e", 0, 0.5308, 0.25], ["Sn", "8f", 0.1601, 0.3335, 0.6509], ["Sn", "8f", 0.1729, 0.0691, 0.6465]], "relaxed_in": "r²SCAN", "before_relaxation": {"source": "a calculated one from the Alexandria database", "space_group": "C2/c", "cell": {"a": 8.42, "b": 14.361, "c": 5.761, "beta": 132.04}, "sites": [["Co", "4e", 0, 0.2039, 0.25], ["Rh", "4e", 0, 0.5279, 0.25], ["Sn", "8f", 0.1606, 0.3334, 0.6524], ["Sn", "8f", 0.1709, 0.0712, 0.6511]]}}, "notes_on_the_results": {"notes": ["DFT often gives a metal weak moments that the real one lacks, so this one's may not be real.", "Its electrons could fill whole bands, but these overlap the next by at least 0.83 eV."]}, "run_times": {"relaxation_and_ground_state": ["The learned potential PET-OMat, first guess at the structure, which DFT may not use (12 atoms): 9 s on 4 vCPUs (AMD EPYC).", "r²SCAN single point, 6 runs (12 atoms): from 25 s (120 k-points, light settings) to 30 s (32 k-points, spin-polarised) on 4 vCPUs (Intel Xeon), summing to 2.7 min.", "r²SCAN single point, 9 runs: from 20 s (12 atoms, 120 k-points, spin-polarised, light settings) to 2.1 min (24 atoms, 80 k-points, spin-polarised, light settings) on 16 vCPUs (Intel Xeon), summing to 10 min.", "r²SCAN relaxation, 6 runs: from 44 s (12 atoms, 360 k-points, 6 steps) to 2.9 min (24 atoms, 80 k-points, spin-polarised, 6 steps) on 16 vCPUs (Intel Xeon), summing to 7.5 min.", "r²SCAN single point, 2 runs (24 atoms, spin-polarised, light settings): 2.4 min (60 k-points) and 2.9 min (72 k-points) on 16 vCPUs (Intel Xeon).", "r²SCAN single point with band energies (24 atoms, 180 k-points, bands at 158 k-points, spin-polarised): 3.1 min on 16 vCPUs (Intel Xeon).", "r²SCAN single point with density of states (24 atoms, 36 k-points, 288-point k-mesh for the density of states, spin-polarised): 71 s on 16 vCPUs (Intel Xeon).", "r²SCAN+SOC single point with density of states (24 atoms, 36 k-points, 288-point k-mesh for the density of states): 6.0 min on 16 vCPUs (Intel Xeon).", "Together these used 9.1 vCPU-hours."]}}